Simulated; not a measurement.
{"formula": "RbAgSeO4", "space_group": "P6_3", "property": "refractive index and optical absorption", "method": {"name": "r²SCAN by independent particles, moved to HSE06's gap, without excitons, local fields, phonons or spin–orbit coupling", "program": "dft", "known_error": "In our tests on 54 crystals with direct gaps over 1.2 eV, it missed the refractive index measured below the gap by 3% on average, while Abbe numbers were about a quarter too high, and absorption near the edge was often only half the measured."}, "notes": ["The onsets share the error of HSE06's gap. In our tests on 80 compounds of Cu or Ag, HSE06 missed the measured gap by 0.35 eV on average, and was usually too narrow.", "The remaining notes are on the crystal's structure and ground state.", "r²SCAN puts Cu's and Ag's filled d levels too high, so such a compound's gap is typically 0.8 to 1.5 eV too narrow, and can close."], "caution": "Some of these results are doubtful; see the notes after them.", "values": {"refractive_index_at_long_wavelengths": 1.67, "electronic_permittivity": 2.8, "refractive_index_at_589_nm": 1.7, "birefringence_at_long_wavelengths": 0.006, "birefringence_at_589_nm": 0.007, "abbe_number": 39, "onset_of_direct_absorption_at_1_per_μm_eV": 4.25, "onset_above_band_gap_eV": 0.42, "onset_of_direct_absorption_at_10_per_μm_eV": 5.9, "direct_absorption_at_589_nm_per_μm": 0, "efficiency_of_an_ideal_solar_cell_0.5_μm_thick_by_direct_absorption_percent": 0.0}, "structure": {"cell": {"a": 5.656, "c": 9.508}, "sites": [["Rb", "2a", 0, 0, 0], ["Ag", "2b", "1/3", "2/3", 0.2231], ["Se", "2b", "1/3", "2/3", 0.7974], ["O", "2b", "1/3", "2/3", 0.9702], ["O", "6c", 0.0885, 0.7214, 0.7396]], "relaxed_in": "r²SCAN", "starting_structure": "a calculated one, made by putting other elements into a structure from the Materials Project or the Crystallography Open Database and relaxing it with the learned potential PET-OMat"}, "ground_state": {"method": "r²SCAN", "program": "dft", "energy_above_hull_meV_per_atom": 19, "magnetic_order": "none"}, "notes_on_the_results": {"notes": ["Every transition is moved up by 1.32 eV, which makes the least direct gap 4.14 eV, as in HSE06. The band gap in HSE06 is 3.83 eV, and without phonons nothing is absorbed between the two.", "The transition across r²SCAN's least direct gap, at Γ, is forbidden or nearly so: its Kane energy 2|p|²/m is under 0.01 eV. The first transition at that point whose mean Kane energy is 1 eV or more lies 0.09 eV higher.", "The polarisations' onsets lie close together: their spread, from where one reaches 1 per μm to where all do, is 0.03 eV.", "Up to 11 eV, the mean ε₂, smoothed by 0.1 eV, has peaks of 2.0 at 7.5 eV and 3.2 at 8.7 eV.", "Spin–orbit coupling, which is left out, narrows the band gap by 0.05 eV, and may move the onsets by as much."]}, "run_times": {"this_property": ["HSE06 single point with band energies (14 atoms, 48 k-points, bands at 4 k-points): 25 s on 16 vCPUs (AMD EPYC).", "r²SCAN single point with independent-particle optics (14 atoms, 75 k-points, 120 bands, k·p interpolation between the k-points): 27 s on 4 vCPUs (AMD EPYC).", "r²SCAN single point with independent-particle optics (14 atoms, 75 k-points, 1 k-point for the optics, 26 empty bands): 18 s on 4 vCPUs (Intel Xeon).", "Together these used 9.7 vCPU-minutes."]}}